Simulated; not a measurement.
{"formula": "Au5In3", "space_group": "Cmmm", "property": "orbital make-up of the electronic states", "method": {"name": "r²SCAN, with Löwdin's projections of the states", "program": "our DFT code", "known_error": "In our tests on 61 crystals, our DFT code and VASP agreed within 0.05 eV on a centre and 1 point on a share nine times in ten, but another choice of orbitals often changes a share by 10 to 60% of itself, and typically moves a centre by 0.1 eV, or by 0.3 for an early metal's d and 0.7 for a metal's p."}, "notes": ["Our DFT code projects the states on free atoms' orbitals, made orthogonal by Löwdin's method, and our own script averages over energy, so counts and shares are approximate.", "A shell's centre is the mean energy of the middle 80% of its filled states, over all its element's atoms, and its marks are the means around their 10% and 90% points. Its count includes its share of the bonds, so a formally empty shell has one too.", "Energies are from the Fermi level, and states are counted down to −12 eV, or −17 for In 5s and In 5p. A shell may have gaps between its marks, so its centre is a mean and needn't be a level. Weight in a distant band can pull a mark far out, and the centre too.", "Densities of states are of both spins, and are converged to about 5%, except beside narrow peaks and in dips. Those at the Fermi level are averaged over about 0.1 eV, so beside a steep edge they take in its tail.", "The rest of the states lies in shells that aren't named, such as most elements' outer s, or in no orbital, as between the atoms. Most metals' empty p shells aren't projected on, so their neighbours' counts and shares take in part of that weight.", "These states are calculated without spin–orbit coupling, which would split Au 5d and In 5p."], "values": {"filled_shells": {"Au 5d": {"electrons_per_atom": 9.7, "centre_eV": -4.93, "lower_mark_eV": -6.4, "upper_mark_eV": -3.4}, "In 5s": {"electrons_per_atom": 1.3, "centre_eV": -6.07, "lower_mark_eV": -9.3, "upper_mark_eV": -0.9}, "In 5p": {"electrons_per_atom": 2.3, "centre_eV": -4.36, "lower_mark_eV": -8.1, "upper_mark_eV": -0.8}}, "states_at_the_fermi_level_per_eV_per_atom": 0.35, "mean_states_per_eV_per_atom_in_ranges_from_the_fermi_level": {"−1.5 to 0 eV": 0.3, "−0.3 to 0 eV": 0.32, "0 to 0.3 eV": 0.37, "0 to 1.5 eV": 0.35}, "shares_at_the_fermi_level_percent": {"In 5p": 28, "In 5s": 23, "Au 5d": 17, "the rest": 32}, "states_at_the_fermi_level_per_eV_per_atom_of_its_element": {"Au 5d": 0.098, "In 5s": 0.22, "In 5p": 0.26}}, "structure": {"cell": {"a": 7.604, "b": 8.953, "c": 4.537}, "sites": [["Au", "2a", 0, 0, 0], ["Au", "4e", 0.25, 0.25, 0], ["Au", "4h", 0.2795, 0, 0.5], ["In", "2b", 0.5, 0, 0], ["In", "4j", 0, 0.2187, 0.5]], "relaxed_in": "r²SCAN", "starting_structure": "a calculated one from the Alexandria database"}, "ground_state": {"method": "r²SCAN", "program": "our DFT code", "energy_above_hull_meV_per_atom": 103, "magnetic_order": "none"}, "notes_on_the_results": {"notes": ["Within 1.5 eV of the Fermi level the density of states, per eV and atom and averaged over about 0.1 eV, is highest (0.40) at the upper end of that range. Within 1.5 eV of the Fermi level it is lowest (0.27) at −0.70 eV.", "The remaining notes are on the crystal's structure and ground state.", "Started from a learned potential's guess instead, DFT relaxes the crystal into another form, with space group Cmmm and 19.90 Å³ per atom, which is 8 meV per atom lower.", "Another structure of this formula, one from Alexandria in space group Cmcm, lies 69 meV per atom below the crystal."]}, "run_times": {"this_property": ["Our DFT code, r²SCAN single point with density of states (8 atoms, 288 k-points, 2,160-point k-mesh for the density of states): 12 s on 16 vCPUs (AMD EPYC)."]}}